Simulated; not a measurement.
{"formula": "Cd4Te3S", "space_group": "Pmm2", "property": "point defect", "of": {"defect": "Te vacancy", "site": ["Te", "1c", 0.5, 0, 0.2673]}, "method": {"name": "HSE06 supercell at one k-point, with the atoms held where r²SCAN+rVV10 left them after a search in PBEsol, and corrected for its size", "program": "VASP 6.6.1, with our DFT code for the band gap and the permittivities, and pydefect 0.10.1 for the correction", "known_error": "Seven anion vacancies' levels were 0.5 eV from measured ones on average."}, "notes": ["The remaining notes are on the crystal's structure and ground state.", "Without spin–orbit coupling, a narrow gap in r²SCAN+rVV10 of a compound of Sb, Te, Hg or Tl can be too wide as well as too narrow.", "With spin–orbit coupling a gap in r²SCAN+rVV10 is usually too narrow, so it needn't be nearer the real one than the gap without."], "caution": "Some of these results are doubtful; see the notes after them.", "structure": {"cell": {"a": 4.493, "b": 9.017, "c": 6.305}, "sites": [["Cd", "1a", 0, 0, 0], ["Cd", "1b", 0, 0.5, 0.0561], ["Cd", "2h", 0.5, 0.2697, 0.4989], ["Te", "1c", 0.5, 0, 0.2673], ["Te", "2g", 0, 0.2628, 0.7653], ["S", "1d", 0.5, 0.5, 0.2623]], "relaxed_in": "r²SCAN+rVV10", "starting_structure": "a calculated one, made by putting other elements into a structure from the Materials Project or the Crystallography Open Database and relaxing it with the learned potential PET-OMat"}, "values": {"host_band_gap_eV": 1.35, "stable_charges": [2, 0], "further_charges_may_be_stable": true, "transition_levels": [{"charges": "+2/0", "above_valence_band_eV": 1.02, "below_conduction_band_eV": 0.33}]}, "ground_state": {"method": "r²SCAN+rVV10", "program": "our DFT code", "energy_above_hull_meV_per_atom": 21, "magnetic_order": "none"}, "notes_on_the_results": {"notes": ["Charges from +2 to 0 were calculated, in a supercell of 48 atoms whose images lie 11.0 Å apart. There, at one mean-value k-point, away from Γ, VASP relaxed eight defect structures with PBEsol, and then, with r²SCAN+rVV10, the best at each charge that the defect held. A relaxation stops, often at its first step in the second functional, once it is predicted to gain under 4 meV more in the first or 8 meV in the second, and that gain is counted. One that runs out of steps may have up to 50 meV left. The size correction (after Kumagai and Oba) uses a static permittivity of 10.3 to 10.6 by axis. Of two sites it is on the one that is lowest at a charge of +2, by 0.31 eV in PBEsol. Its other charges were started only there, and on another site its levels may differ.", "VASP then ran HSE06 on three of the defect's structures and on the perfect cell, with the atoms held. Those are the states that were stable in r²SCAN or might become so, and the hybrid hasn't tested any other charge. The valence-band top is the perfect cell's highest level, moved by r²SCAN's step from its k-point to the true top, and the gap of 1.3 eV is HSE06's by our DFT code. These values leave out spin–orbit coupling, which narrows the ground state's gap by 0.18 eV.", "As the Fermi level rises through the gap, the defect's charge goes from +2 to 0. (+2/0) lies 1.02 eV above the valence-band top and 0.33 eV below the conduction-band bottom. It takes more than one electron at once (negative U), and there the charge +1 lies 0.28 eV higher by a hydrogen-like estimate. No negative state was found to be stable in the gap.", "Counting from the valence-band top, the study from r²SCAN+rVV10's energies, in the same gap, has (+2/0) at 0.80 eV.", "At a charge of +2, its 4 nearest Cd (at first 2.81 to 2.84 Å away) move about 0.7 Å outwards. At a charge of 0, its 4 nearest Cd (at first 2.81 to 2.84 Å away) move by up to 0.6 Å outwards and 0.9 Å inwards.", "No run was made at a negative charge, since the search stops where PBEsol shows no level of the defect's own for more electrons, so such a state isn't ruled out.", "The remaining notes are on the crystal's structure and ground state.", "Another structure of this formula, one from Alexandria in space group Pmn2_1, lies 7 meV per atom below the crystal."]}, "run_times": {"this_property": ["Our DFT code, r²SCAN single point, 2 runs (8 atoms): 12 s (140 k-points) and 21 s (36 k-points) on 4 vCPUs (AMD EPYC).", "Our DFT code, r²SCAN single point with band energies, 4 runs (8 atoms): from 11 s (96 k-points, bands at 4 k-points) to 65 s (96 k-points, bands at 108 k-points) on 4 vCPUs, summing to 2.3 min.", "Our DFT code, HSE06 single point (8 atoms, 72 k-points): 81 s on 16 vCPUs (AMD EPYC).", "Our DFT code, r²SCAN DFPT Γ-point phonons, permittivity and Born charges with their ground state (8 atoms, 96 k-points, 350-point k-mesh for the density and further k-points of its own for the field's response): 9.9 min on 4 vCPUs (Intel Xeon Platinum 8488C).", "pydefect, finite-size charge corrections, 9 runs: 2 to 3 s each on 4 vCPUs (AMD EPYC), summing to 19 s.", "Its runs, timed or not, include those on the perfect crystal, and the semilocal search for the defect's structures."]}}